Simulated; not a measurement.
{"material": "amorphous Sc₀.₆Si₀.₄O₁.₀₃N₀.₄₄ on GaN", "family": "amorphous insulators on GaN and silicon carbide", "design": {"channel": "GaN", "host": "Sc", "guest": "Si", "share": 0.4, "nitrogen": 0.3}, "what": "one cell of amorphous Sc₀.₆Si₀.₄O₁.₀₃N₀.₄₄", "formula": "Sc27N19O48Si18", "method": "Quenched from the melt with the learned potential PET-MAD, which also gave the vibrations, and relaxed with its cell in r²SCAN (our DFT code). The gap with vibrations is from one snapshot, so its difference from the gap at rest is noisy. A gap is at Γ. It passes over one filled level for every 20 anions, and up to as many empty ones that are spread over fewer than ten atoms. The optical permittivity is from r²SCAN in VASP.", "check_against_measurements": {"summary": "Barriers for holes were compared with 18 photoemission values from three groups, mostly of simple oxides on GaN. A change of insulator within one group's values was 0.63 eV off, against 1.03 eV for predicting no change, but among the metal oxides alone it was hardly better than predicting no change. Barriers for electrons failed the same check (1.6 eV off, no better than no change), and oxynitrides, the interface's own dipole and the other properties are unchecked.", "properties": {"barrier for holes": {"bar": "missed, with an error in a change of 0.63 eV, where 0.5 was allowed and predicting no change gives 1.03", "least_change_taken_as_resolved": "0.65 eV"}}, "failed": {"barrier for electrons": "an error in a change of 1.63 eV, against a bar of 0.50 and 1.60 for predicting no change"}}, "known_limit": "Against 12 measured cases on GaN and SiC, ten of this method's conduction edges were within about 0.8 eV, as often high as low. MgO's was about 3 eV too low, and that of an oxide of Al and Ti 1.5 eV too high. So a change in the barrier for electrons between insulators was no better than predicting none.", "caveats": ["By our own rule, a cell is partly crystallised if its cations' strongest Bragg peak is over half a perfect crystal's. Glassy ones have 0.15 to 0.4 of it, and some lie between.", "The hybrid's gaps of these glasses can miss those of real films by about 2 eV either way. Silica's is 9.9 eV against a measured 8.9 (Afanas'ev and Stesmans, 2000), and MgO's barriers on GaN are 2.3 eV for holes and 0.1 for electrons, against a measured 1.2 and 2.8 (Supardan and colleagues, 2019)."], "quench_ps": 13.8, "partly_crystallised": false, "density_g_cm3": 3.056, "optical_permittivity_zz": 3.746, "gap_ev": {"r2scan": 3.196, "hse06": 4.07, "dielectric_dependent_pbe0": 4.973, "dielectric_dependent_pbe0_with_vibrations": 5.277}, "cations": {"Sc": {"anions_around": 5.519, "median_bond_angstrom": 2.142}, "Si": {"anions_around": 4.0, "median_bond_angstrom": 1.673}}, "largest_force_left_ev_angstrom": 0.021, "structure_from_learned_potential": {"lattice_angstrom": [[11.451, 0.0, 0.0], [0.0, 11.451, 0.0], [0.0, 0.0, 11.451]], "sites_fractional": [["O", 0.7266, 0.4818, 0.9129], ["Sc", 0.7632, 0.8271, 0.8016], ["Sc", 0.9144, 0.4807, 0.9332], ["Sc", 0.1723, 0.4375, 0.0712], ["Sc", 0.6364, 0.084, 0.7676], ["O", 0.8187, 0.3218, 0.5018], ["O", 0.468, 0.096, 0.8326], ["N", 0.8069, 0.0117, 0.734], ["Sc", 0.6251, 0.0835, 0.1159], ["N", 0.9836, 0.6356, 0.8964], ["O", 0.7874, 0.6499, 0.7432], ["Si", 0.3312, 0.3769, 0.7274], ["Sc", 0.0158, 0.0036, 0.0018], ["O", 0.1803, 0.8643, 0.5243], ["N", 0.1194, 0.8446, 0.9304], ["O", 0.9807, 0.7543, 0.1143], ["O", 0.3016, 0.7039, 0.8535], ["O", 0.6506, 0.9077, 0.3897], ["O", 0.9579, 0.1865, 0.6462], ["Sc", 0.4294, 0.5506, 0.8791], ["Si", 0.3628, 0.629, 0.0956], ["Si", 0.6938, 0.5986, 0.84], ["Sc", 0.7286, 0.2778, 0.321], ["Sc", 0.6187, 0.0629, 0.4335], ["O", 0.1747, 0.9617, 0.1509], ["O", 0.7834, 0.2693, 0.1234], ["Si", 0.9516, 0.0659, 0.7288], ["N", 0.8867, 0.8683, 0.9378], ["O", 0.7976, 0.0638, 0.4915], ["Sc", 0.379, 0.242, 0.9285], ["O", 0.523, 0.538, 0.4138], ["Sc", 0.5552, 0.8351, 0.9899], ["O", 0.3834, 0.6927, 0.6457], ["O", 0.0443, 0.3761, 0.9752], ["N", 0.2708, 0.2937, 0.0641], ["O", 0.549, 0.3448, 0.2611], ["Si", 0.2419, 0.5839, 0.3101], ["N", 0.0346, 0.1639, 0.1097], ["Si", 0.8923, 0.1699, 0.1548], ["O", 0.7269, 0.8245, 0.1182], ["Sc", 0.7902, 0.6811, 0.1885], ["O", 0.3206, 0.1186, 0.2478], ["Sc", 0.9421, 0.1684, 0.4666], ["Sc", 0.1281, 0.802, 0.1882], ["O", 0.7744, 0.4461, 0.3048], ["O", 0.6777, 0.9772, 0.9595], ["O", 0.3221, 0.3391, 0.3694], ["N", 0.7661, 0.7001, 0.3859], ["Si", 0.2589, 0.8029, 0.9506], ["Sc", 0.1202, 0.6899, 0.4945], ["N", 0.8406, 0.0383, 0.1096], ["O", 0.1918, 0.72, 0.3232], ["N", 0.3728, 0.897, 0.9542], ["O", 0.4784, 0.1752, 0.0689], ["O", 0.324, 0.9449, 0.7283], ["Sc", 0.1255, 0.221, 0.9481], ["Si", 0.9918, 0.7619, 0.9649], ["O", 0.5333, 0.7394, 0.32], ["O", 0.5669, 0.5828, 0.7712], ["N", 0.2298, 0.2884, 0.7856], ["N", 0.377, 0.3949, 0.5856], ["O", 0.6436, 0.1283, 0.2775], ["N", 0.0194, 0.9658, 0.6377], ["O", 0.9665, 0.442, 0.7496], ["Si", 0.7586, 0.9754, 0.5971], ["O", 0.2717, 0.0908, 0.9321], ["O", 0.3151, 0.5252, 0.0129], ["Sc", 0.1436, 0.106, 0.2495], ["Sc", 0.4889, 0.3655, 0.426], ["Sc", 0.5174, 0.5786, 0.5937], ["N", 0.1374, 0.6928, 0.6776], ["O", 0.6602, 0.4524, 0.5754], ["O", 0.1393, 0.3376, 0.5347], ["O", 0.4407, 0.3789, 0.8268], ["O", 0.6835, 0.7135, 0.9233], ["O", 0.8035, 0.8371, 0.5814], ["Sc", 0.0707, 0.313, 0.6938], ["Si", 0.7904, 0.9239, 0.0372], ["Sc", 0.4906, 0.8597, 0.6558], ["Si", 0.5179, 0.6037, 0.2867], ["O", 0.6227, 0.581, 0.1921], ["N", 0.2299, 0.543, 0.4499], ["O", 0.2905, 0.5174, 0.7592], ["Si", 0.6978, 0.3125, 0.5827], ["N", 0.0201, 0.1016, 0.8546], ["N", 0.0693, 0.058, 0.4055], ["O", 0.8451, 0.543, 0.0998], ["O", 0.5787, 0.8608, 0.797], ["O", 0.2634, 0.7344, 0.0826], ["N", 0.9391, 0.6271, 0.527], ["Sc", 0.3868, 0.2715, 0.2], ["Sc", 0.7154, 0.4403, 0.1262], ["Sc", 0.3603, 0.022, 0.1041], ["Si", 0.6354, 0.7731, 0.4125], ["N", 0.3783, 0.5875, 0.2355], ["O", 0.4749, 0.6692, 0.0204], ["O", 0.5822, 0.7397, 0.5441], ["O", 0.5145, 0.9504, 0.1289], ["N", 0.6076, 0.9967, 0.6085], ["O", 0.8902, 0.1991, 0.2984], ["Sc", 0.8043, 0.5119, 0.4595], ["Sc", 0.1529, 0.8787, 0.7077], ["O", 0.6825, 0.2422, 0.7011], ["O", 0.6131, 0.2484, 0.4799], ["Sc", 0.9696, 0.6082, 0.7152], ["Si", 0.2681, 0.653, 0.7209], ["Si", 0.2568, 0.4012, 0.4862], ["Si", 0.8713, 0.7515, 0.4823], ["Si", 0.064, 0.9441, 0.4955], ["Si", 0.3588, 0.0061, 0.8525], ["O", 0.9807, 0.8337, 0.4316], ["O", 0.1561, 0.5224, 0.2173]]}, "structure_after_r2scan": {"lattice_angstrom": [[11.012, -0.182, 0.318], [-0.182, 11.804, -0.236], [0.318, -0.236, 11.526]], "sites_fractional": [["O", 0.7278, 0.4974, 0.8811], ["Sc", 0.7586, 0.843, 0.8133], ["Sc", 0.906, 0.4819, 0.9253], ["Sc", 0.1558, 0.4228, 0.0734], ["Sc", 0.6404, 0.1004, 0.7516], ["O", 0.8343, 0.3236, 0.502], ["O", 0.4762, 0.0946, 0.8341], ["N", 0.8057, 0.0115, 0.7299], ["Sc", 0.6294, 0.0867, 0.1208], ["N", 0.976, 0.637, 0.8956], ["O", 0.7845, 0.677, 0.7355], ["Si", 0.3304, 0.3837, 0.7271], ["Sc", 0.0282, 0.9986, 0.9994], ["O", 0.1949, 0.8622, 0.5193], ["N", 0.123, 0.8428, 0.925], ["O", 0.978, 0.7501, 0.1156], ["O", 0.3069, 0.7043, 0.861], ["O", 0.6531, 0.9029, 0.3875], ["O", 0.9661, 0.1812, 0.6532], ["Sc", 0.42, 0.553, 0.8877], ["Si", 0.3416, 0.6366, 0.103], ["Si", 0.6896, 0.6141, 0.8302], ["Sc", 0.752, 0.2641, 0.3293], ["Sc", 0.6231, 0.0547, 0.4345], ["O", 0.1601, 0.9591, 0.1594], ["O", 0.7902, 0.2559, 0.137], ["Si", 0.9576, 0.0612, 0.7261], ["N", 0.891, 0.8656, 0.9455], ["O", 0.8061, 0.0658, 0.4915], ["Sc", 0.392, 0.2439, 0.9244], ["O", 0.5164, 0.5378, 0.4087], ["Sc", 0.5495, 0.8349, 0.0013], ["O", 0.38, 0.692, 0.6451], ["O", 0.036, 0.3678, 0.9563], ["N", 0.2856, 0.3081, 0.0531], ["O", 0.5586, 0.3412, 0.2532], ["Si", 0.2229, 0.5618, 0.3118], ["N", 0.0468, 0.1647, 0.0956], ["Si", 0.9026, 0.1645, 0.152], ["O", 0.7224, 0.8199, 0.1277], ["Sc", 0.7873, 0.674, 0.1733], ["O", 0.3042, 0.1361, 0.2386], ["Sc", 0.9608, 0.1716, 0.4751], ["Sc", 0.1016, 0.8101, 0.2218], ["O", 0.7797, 0.4339, 0.3131], ["O", 0.6816, 0.9642, 0.9718], ["O", 0.33, 0.3446, 0.37], ["N", 0.7745, 0.6997, 0.3719], ["Si", 0.2602, 0.8038, 0.9592], ["Sc", 0.1328, 0.6921, 0.4994], ["N", 0.8449, 0.0335, 0.1186], ["O", 0.1635, 0.6893, 0.3143], ["N", 0.3737, 0.9031, 0.9598], ["O", 0.4844, 0.1752, 0.067], ["O", 0.3286, 0.9408, 0.7359], ["Sc", 0.1245, 0.2176, 0.9285], ["Si", 0.9921, 0.7605, 0.9657], ["O", 0.5308, 0.7341, 0.3192], ["O", 0.5573, 0.5945, 0.7675], ["N", 0.2259, 0.2887, 0.7758], ["N", 0.378, 0.4058, 0.5845], ["O", 0.6469, 0.1271, 0.2852], ["N", 0.025, 0.96, 0.6351], ["O", 0.9613, 0.4536, 0.7377], ["Si", 0.7637, 0.9734, 0.5912], ["O", 0.2718, 0.0922, 0.9353], ["O", 0.281, 0.5412, 0.0178], ["Sc", 0.1272, 0.1074, 0.2489], ["Sc", 0.5008, 0.3679, 0.4229], ["Sc", 0.5122, 0.5811, 0.5908], ["N", 0.1364, 0.6996, 0.6851], ["O", 0.662, 0.4534, 0.5654], ["O", 0.1348, 0.3335, 0.5307], ["O", 0.4379, 0.3875, 0.8251], ["O", 0.677, 0.7188, 0.9266], ["O", 0.809, 0.844, 0.5616], ["Sc", 0.0657, 0.3231, 0.6939], ["Si", 0.7917, 0.9173, 0.0505], ["Sc", 0.493, 0.8534, 0.6596], ["Si", 0.5068, 0.6017, 0.2862], ["O", 0.6186, 0.5714, 0.192], ["N", 0.226, 0.5399, 0.4545], ["O", 0.2833, 0.5206, 0.7641], ["Si", 0.7021, 0.3192, 0.5781], ["N", 0.0264, 0.0841, 0.8509], ["N", 0.084, 0.0568, 0.4154], ["O", 0.8387, 0.5269, 0.0952], ["O", 0.5753, 0.858, 0.7992], ["O", 0.2521, 0.7476, 0.094], ["N", 0.943, 0.6401, 0.5214], ["Sc", 0.3856, 0.2806, 0.1941], ["Sc", 0.7087, 0.4238, 0.1574], ["Sc", 0.3548, 0.0282, 0.1075], ["Si", 0.6385, 0.7706, 0.4061], ["N", 0.3643, 0.5844, 0.2342], ["O", 0.4646, 0.6709, 0.0284], ["O", 0.5846, 0.7371, 0.5381], ["O", 0.5069, 0.959, 0.1399], ["N", 0.6073, 0.9955, 0.6075], ["O", 0.92, 0.191, 0.2973], ["Sc", 0.8153, 0.5156, 0.4581], ["Sc", 0.1516, 0.8792, 0.7167], ["O", 0.6844, 0.2554, 0.6965], ["O", 0.6185, 0.2492, 0.4793], ["Sc", 0.9624, 0.6166, 0.7158], ["Si", 0.2645, 0.6538, 0.7313], ["Si", 0.2578, 0.405, 0.4875], ["Si", 0.8795, 0.755, 0.4672], ["Si", 0.0798, 0.9424, 0.4947], ["Si", 0.3631, 0.0043, 0.8587], ["O", 0.9969, 0.837, 0.412], ["O", 0.1407, 0.4759, 0.2361]]}, "run_times": ["r²SCAN and HSE06 on the channel's crystal in our DFT code (4 atoms): 11 s on 16 vCPUs (Intel Xeon).", "melt, quench and vibrations of the glass with PET-MAD, 6 runs (112 atoms): 1,580 to 2,376 s each on 4 vCPUs (AMD EPYC, Intel Xeon).", "r²SCAN relaxation of the glass in our DFT code, 6 runs (112 atoms): 109 to 357 s each on 16 vCPUs (AMD EPYC, Intel Xeon).", "levels of the glass in our DFT code, once with HSE06 and twice with dielectric-dependent PBE0, 6 runs (112 atoms): 243 to 431 s each on 16 vCPUs (AMD EPYC, Intel Xeon).", "melt and quench of the insulator on the channel with PET-MAD, 10 runs (300 atoms): 1,520 to 2,464 s each on 16 vCPUs (AMD EPYC).", "r²SCAN relaxation of the stack in our DFT code, 10 runs (390 atoms): 380 to 818 s each on 16 vCPUs (AMD EPYC, Intel Xeon)."]}